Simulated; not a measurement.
{"formula": "W3Te2S4", "space_group": "P3m1", "property": "Bader charges", "method": {"name": "r²SCAN+rVV10, with Bader's analysis of the density", "program": "our DFT code", "known_error": "In our tests on over 100 crystals, our DFT code's and VASP's mean charges of an element differed by 0.01 e in the median, and by about 0.3 e at most, in perchlorates, where our DFT code's match a calculation with all the electrons."}, "notes": ["Sites are numbered by element in the order of the structure's list, and are given only where an element's atoms differ by 0.05 e or more.", "A Bader charge is not an oxidation state: in a salt it's usually smaller, and in an alloy it also counts how the atoms share the space.", "Our own script averages the atoms' charges, and gives any maximum of the density on a bond between two like atoms of a non-metal or metalloid to those atoms.", "Electrons between the atoms, as in an electride, count as an atom's unless the density has a maximum there.", "The values leave out spin–orbit coupling."], "caution": "The crystal's structure or ground state is in some doubt; see the notes after the results.", "values": {"mean_charges_e": {"W": 1.2, "Te": -0.3, "S": -0.75}, "charges_of_unlike_sites_e": {"W1": 0.64, "W2": 1.49, "W3": 1.49}, "mean_basin_volumes_Å3": {"W": 14.0, "Te": 28.1, "S": 22.6}}, "structure": {"cell": {"a": 3.278, "c": 20.281}, "sites": [["W", "1a", 0, 0, 0], ["W", "1a", 0, 0, 0.3631], ["W", "1b", "1/3", "2/3", 0.667], ["Te", "1b", "1/3", "2/3", 0.0941], ["Te", "1b", "1/3", "2/3", 0.9058], ["S", "1a", 0, 0, 0.5917], ["S", "1a", 0, 0, 0.7424], ["S", "1b", "1/3", "2/3", 0.2878], ["S", "1b", "1/3", "2/3", 0.4384]], "relaxed_in": "r²SCAN+rVV10", "starting_structure": "a calculated one from the Alexandria database"}, "ground_state": {"method": "r²SCAN+rVV10", "program": "our DFT code", "energy_above_hull_meV_per_atom": 99, "magnetic_order": "none"}, "notes_on_the_results": {"notes": ["The remaining notes are on the crystal's structure and ground state.", "The crystal's relaxation moved far from the starting structure.", "The ground state's bands, in r²SCAN+rVV10, touch or overlap only slightly, and that functional can close a real gap.", "The ground state's energy and bands, with and without spin–orbit coupling, are from runs with 0.005 eV of smearing, since a wider one can hold a slight gap open. Its structure was relaxed with 0.05 eV, which the run for this record's own values had too."]}, "run_times": {"this_property": ["Our DFT code, r²SCAN+rVV10 single point with Bader charges (9 atoms, 450 k-points): 70 s on 4 vCPUs (Intel Xeon)."]}}